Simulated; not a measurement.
{"formula": "Rb2Mo9S11", "space_group": "R-3c", "property": "Bader charges", "method": {"name": "r²SCAN, with Bader's analysis of the density", "program": "our DFT code", "known_error": "In our tests on over 100 crystals, our DFT code's and VASP's mean charges of an element differed by 0.01 e in the median, and by about 0.3 e at most, in perchlorates, where our DFT code's match a calculation with all the electrons."}, "notes": ["Sites are numbered by element in the order of the structure's list, and are given only where an element's atoms differ by 0.05 e or more.", "A Bader charge is not an oxidation state: in a salt it's usually smaller, and in an alloy it also counts how the atoms share the space.", "Our own script averages the atoms' charges, and gives any maximum of the density on a bond between two like atoms of a non-metal or metalloid to those atoms.", "Electrons between the atoms, as in an electride, count as an atom's unless the density has a maximum there."], "structure": {"cell": {"a": 9.438, "c": 36.002}, "sites": [["Rb", "12c", 0, 0, 0.0506], ["Mo", "18e", 0.1649, 0, 0.25], ["Mo", "36f", 0.0082, 0.1646, 0.8127], ["S", "12c", 0, 0, 0.1361], ["S", "18e", 0.6981, 0, 0.25], ["S", "36f", 0.0232, 0.3743, 0.8587]], "relaxed_in": "r²SCAN", "starting_structure": "a measured one from the Crystallography Open Database"}, "values": {"mean_charges_e": {"Rb": 0.84, "Mo": 0.96, "S": -0.94}, "charges_of_unlike_sites_e": {"Mo1": 0.83, "Mo2": 1.03, "S1": -0.81, "S2": -0.96, "S3": -0.97}, "mean_basin_volumes_Å3": {"Rb": 27.0, "Mo": 13.7, "S": 26.0}}, "ground_state": {"method": "r²SCAN", "program": "our DFT code", "energy_above_hull_meV_per_atom": 20, "magnetic_order": "none"}, "notes_on_the_results": {"notes": ["The remaining notes are on the crystal's structure and ground state.", "The ground state's Fermi level lies about 0.4 eV below a gap of about 0.4 eV, with 4 holes between them for every 44 atoms."]}, "run_times": {"this_property": ["Our DFT code, r²SCAN single point with Bader charges (44 atoms, 108 k-points): 34 s on 16 vCPUs (AMD EPYC)."]}}